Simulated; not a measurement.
{"formula": "SrCaSn", "space_group": "P2_1/m", "property": "relaxed structure and formation energy", "method": {"name": "r²SCAN", "program": "dft", "known_error": "On alloys and other crystals with few anions or none in our tests, it missed measured formation enthalpies by 0.05 eV per atom and volumes by 1.5% on average. Its competing phases and elements may have used any of our builds. Put on one zero, their energies agreed within 0.13 meV per atom in nine of ten, but about one magnetic run in fifty ended in another state."}, "notes": ["A learned potential took the relaxation's first steps, and DFT finished it. No distortion of lower symmetry was looked for, except any that an order of spins or orbitals brings, so the crystal may be unstable against one.", "The values with spin–orbit coupling rest on a further run, with no atom moved. All the others leave it out.", "The hull is built from a list of measured and predicted phases of these elements, in the same method. Most of those were relaxed by a learned potential and then loosely by DFT, which in a few left the potential's cell as it was.", "A label such as Sr1 counts that element's sites, in the structure's order.", "The formation energy is relative to fcc Sr (ferromagnetic in r²SCAN, unlike the real metal; the moments lower that metal by about 8 meV per Sr atom), fcc Ca and grey Sn."], "caution": "Some of these results are doubtful; see the notes after them.", "structure": {"cell": {"a": 8.469, "b": 5.111, "c": 14.645, "beta": 89.95}, "sites": [["Sr", "2e", 0.0098, 0.25, 0.2042], ["Sr", "2e", 0.524, 0.25, 0.1215], ["Sr", "2e", 0.6435, 0.25, 0.4134], ["Ca", "2e", 0.0161, 0.25, 0.5912], ["Ca", "2e", 0.1521, 0.25, 0.9567], ["Ca", "2e", 0.6451, 0.25, 0.7125], ["Sn", "2e", 0.2288, 0.25, 0.4079], ["Sn", "2e", 0.2747, 0.25, 0.7476], ["Sn", "2e", 0.7668, 0.25, 0.9236]], "relaxed_in": "r²SCAN", "before_relaxation": {"source": "a calculated one from the Alexandria database", "space_group": "P2_1/m", "cell": {"a": 8.488, "b": 5.116, "c": 14.692, "beta": 90.03}, "sites": [["Sr", "2e", 0.0118, 0.25, 0.2048], ["Sr", "2e", 0.5248, 0.25, 0.1216], ["Sr", "2e", 0.645, 0.25, 0.4138], ["Ca", "2e", 0.0147, 0.25, 0.5912], ["Ca", "2e", 0.152, 0.25, 0.9572], ["Ca", "2e", 0.6437, 0.25, 0.7112], ["Sn", "2e", 0.2309, 0.25, 0.4092], ["Sn", "2e", 0.2734, 0.25, 0.7481], ["Sn", "2e", 0.7654, 0.25, 0.9222]]}}, "values": {"formation_energy_eV_per_atom": -0.79, "energy_above_hull_meV_per_atom": 19, "cohesive_energy_eV_per_atom": 3.17, "band_gap_eV": 0.54, "gap_is_direct": true, "least_direct_gap_eV": 0.54, "density_g_per_cm3": 3.87, "volume_Å3_per_atom": 35.22, "magnetic_order": "none", "formation_energy_with_spin_orbit_eV_per_atom": -0.791, "band_gap_with_spin_orbit_eV": 0.51, "least_direct_gap_with_spin_orbit_eV": 0.52, "dimensions_of_bonding": 3, "is_polar": false, "nearest_neighbours_Å": {"Ca–Sn": 3.17, "Sr–Sn": 3.51}, "neighbours": {"Sr1": "5 Sn (1 at 3.51, 2 at 3.58 and 2 at 3.69 Å), 7 Ca at 3.74 to 4.07 Å and 2 Sr at 4.29 and 4.36 Å", "Sr2": "5 Sn (1 at 3.55, 2 at 3.61 and 2 at 3.62 Å), 5 Ca (2 at 3.81, 2 at 3.92 and 1 at 3.97 Å) and 5 Sr at 4.29 to 4.52 Å", "Sr3": "5 Sn (1 at 3.51, 2 at 3.55 and 2 at 3.82 Å), 6 Ca at 3.85 to 4.38 Å and 4 Sr (2 at 4.34, 1 at 4.36 and 1 at 4.39 Å)", "Ca1": "4 Sn (1 at 3.17, 1 at 3.23 and 2 at 3.29 Å), 3 Ca (1 at 3.61 and 2 at 3.71 Å) and 5 Sr (2 at 3.85, 2 at 3.94 and 1 at 4.09 Å)", "Ca2": "4 Sn (2 at 3.17, 1 at 3.23 and 1 at 3.30 Å), 6 Sr at 3.74 to 3.97 Å and 2 Ca at 3.84 Å", "Ca3": "4 Sn (1 at 3.18, 1 at 3.26 and 2 at 3.28 Å), 1 Ca at 3.61 Å and 7 Sr at 3.81 to 4.38 Å", "Sn1": "5 Ca (1 at 3.23, 2 at 3.28 and 2 at 3.29 Å) and 4 Sr (2 at 3.51 and 2 at 3.82 Å)", "Sn2": "3 Ca (1 at 3.17, 1 at 3.18 and 1 at 3.23 Å) and 6 Sr (2 at 3.55, 2 at 3.58 and 2 at 3.62 Å)", "Sn3": "4 Ca (2 at 3.17, 1 at 3.26 and 1 at 3.30 Å) and 5 Sr (1 at 3.55, 2 at 3.61 and 2 at 3.69 Å)"}, "lowest_mixture_of_other_formulas": [{"formula": "SrCa3Sn2", "space_group": "Pmc2_1", "share_of_atoms": 0.667, "formation_energy_eV_per_atom": -0.781, "structure_is_from": "Alexandria"}, {"formula": "Sr2Sn", "space_group": "Pnma", "share_of_atoms": 0.333, "formation_energy_eV_per_atom": -0.753, "structure_is_from": "the Materials Project"}], "energy_above_that_mixture_meV_per_atom": -18}, "measured": ["Measured on SrCaSn (Pnma): volume 35.12 Å³/atom (diffraction)."], "notes_on_the_results": {"notes": ["With a gap as narrow as this crystal's, r²SCAN can put the wrong valley lowest, as it does in Ge.", "The crystal lies 19 meV per atom above another structure of this formula, a measured one (COD 1528699) in space group Pnma. That structure has a formation energy of −0.808 eV per atom and 35.0 Å³ per atom, and is listed with 12 atoms in its primitive cell. On its own mesh of k-points, that structure's gap is 0.6 eV in r²SCAN (a full calculation, which looks between those k-points, may find it up to 1 eV narrower, or closed).", "No moments survive from a start with parallel spins.", "The band gap is direct, at Γ.", "At its size, the gap in r²SCAN is typically 20 to 40% too narrow, by our tests, and can be under half the real one."]}, "run_times": {"relaxation_and_ground_state": ["The learned potential PET-MAD, first guess at the structure, which DFT may not use (18 atoms): 13 s on 4 vCPUs (AMD EPYC).", "r²SCAN single point, 2 runs (18 atoms): 20 s (24 k-points) and 29 s (16 k-points, spin-polarised) on 4 vCPUs (AMD EPYC).", "r²SCAN relaxation, 2 runs (18 atoms): 14 s (60 k-points, 2 steps) and 18 s (30 k-points, 6 steps) on 16 vCPUs (AMD EPYC).", "r²SCAN single point with band energies, 2 runs (18 atoms, 40 k-points): 9 s (bands at 5 k-points) and 30 s (bands at 92 k-points) on 16 vCPUs (AMD EPYC).", "r²SCAN+SOC single point with band energies (18 atoms, 24 k-points, bands at 10 k-points): 28 s on 16 vCPUs (AMD EPYC).", "Together these used 31 vCPU-minutes."]}}